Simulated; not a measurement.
{"formula": "EuZn11", "space_group": "I4_1/amd", "property": "electric field gradients and quadrupole couplings", "method": {"name": "r²SCAN", "program": "dft", "known_error": "In our tests on 74 crystals, none a known magnet or with a U, 83 quadrupole couplings lay typically 10% from the measured ones, but small ones can be far off, and in four salts with nearly degenerate d orbitals Fe's Mössbauer splittings were mostly 1.6 to 3 times too large."}, "notes": ["The gradients are for atoms at rest. Vzz is the tensor's principal value of largest size. A coupling is the size of eQVzz/h, for the isotope's tabulated quadrupole moment Q (Stone, IAEA, INDC(NDS)-0833, 2021). A site's number counts its element's sites in the structure's order.", "Spin–orbit coupling is left out, which can move the gradients at and beside Eu. In our tests it moved some heavy elements' by next to nothing, and Bi's in Bi₂Se₃ by over half.", "We haven't compared a gradient at Eu with measurement, so the known error doesn't cover it.", "The gradients are those of the magnetic state, whose order, uneven filling of the orbitals or slight distortion can give a site a gradient or an asymmetry that the structure's symmetry forbids. Where it makes a site's atoms differ, the largest is given. An NQR line leaves out the hyperfine field of that order, which would split it.", "The remaining notes are on the crystal's structure and ground state.", "r²SCAN puts Eu's filled 4f levels too high, which narrows the gap of a compound of divalent Eu or closes it, and its volume can be 5% too small.", "r²SCAN can choose the wrong magnetic order in a metal."], "caution": "Some of these results are doubtful; see the notes after them.", "structure": {"origin_choice": 2, "cell": {"a": 10.522, "c": 6.765}, "sites": [["Eu", "4a", 0, 0.75, 0.125], ["Zn", "4b", 0, 0.25, 0.375], ["Zn", "8d", 0, 0, 0.5], ["Zn", "32i", 0.1222, 0.0436, 0.1796]], "relaxed_in": "r²SCAN", "starting_structure": "a calculated one from the Materials Project"}, "values": {"sites": {"Eu": {"Vzz_1e21_V_per_m2": -1.09, "asymmetry": 0.0, "isotope": "151Eu", "quadrupole_coupling_size_MHz": 23.8, "highest_NQR_line_MHz": 7.15}, "Zn1": {"Vzz_1e21_V_per_m2": -0.65, "asymmetry": 0.0, "Vzz_axis": "along c", "isotope": "67Zn", "quadrupole_coupling_size_MHz": 1.91, "highest_NQR_line_MHz": 0.573}, "Zn2": {"Vzz_1e21_V_per_m2": 3.32, "asymmetry": 0.47, "Vzz_axis": "towards a neighbouring Zn", "isotope": "67Zn", "quadrupole_coupling_size_MHz": 9.78, "highest_NQR_line_MHz": 2.82}, "Zn3": {"Vzz_1e21_V_per_m2": -1.93, "asymmetry": 0.76, "Vzz_axis": "towards a neighbouring Zn", "isotope": "67Zn", "quadrupole_coupling_size_MHz": 5.7, "highest_NQR_line_MHz": 1.57}}}, "ground_state": {"method": "r²SCAN", "program": "dft", "energy_above_hull_meV_per_atom": 0, "magnetic_order": "antiferromagnetic", "kind_of_order_is_decided_in_this_method": false}, "notes_on_the_results": {"notes": ["At Zn1, a coarser mesh of k-points changes the gradient by 6%.", "At Eu, a coarser mesh of k-points may change the gradient by up to a quarter, or by 0.04 × 10²¹ V/m² where it is small.", "The remaining notes are on the crystal's structure and ground state.", "The magnetic order is undecided, since the lowest states are too close to rank with confidence."]}, "run_times": {"this_property": ["r²SCAN single point with electric field gradients, 2 runs (24 atoms, spin-polarised): 2.1 min (256 k-points) and 3.1 min (500 k-points) on 16 vCPUs (AMD EPYC)."]}}